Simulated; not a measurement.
{"reaction": "[La(H₂O)₉]³⁺ + NH₂OH ⇌ [La(NH₂OH)(H₂O)₇]³⁺ + 2 H₂O", "what": "Binding of NH₂OH, to give La(III) with 1 × hydroxylamine, at a net charge of +3", "ligand": {"name": "hydroxylamine", "as_a_neutral_molecule": "NH₂OH", "SMILES_without_its_movable_protons,_and_with_its_donors_numbered": "[NH2:1][O-:2]"}, "about": "An equilibrium in water at 25 °C and infinite dilution, of the sort that decides what wet etches, cleans and polishes dissolve and keep in solution. A complex here has one central atom, and is given in its lowest form found, with whatever number of bound waters that has. Ions and ligands are crossed to fill series, so many of these species would really precipitate, polymerise or react further, or form too slowly to be seen, and none of that is considered.", "series": ["Binding of NH₂OH, to give M(III) with 1 × hydroxylamine, at a net charge of +3", "Binding of L, with a charge of 0, to give La(III) with 1 × L, at a net charge of +3", "Binding of NH₂OH, to give La(III) with n × hydroxylamine, at a net charge of +3"], "method": {"solvent": "There are two models of the water, both inside a continuum. The fuller one gives each solute 12 explicit outer waters, beyond any that are bound to its centre. The other has no outer waters. The continuum has no hydrogen bonds, and hydrates small or highly charged ions too weakly, so without outer waters a reaction that neutralises charge is often too favourable by many powers of ten.", "structures": "The learned potential OrbMol-v2, with a cheap continuum and corrections from DFT, searched the number of bound waters, the donors, the protons' places, the shape and the conformation. The lowest forms were then relaxed in B3LYP-D4 by PySCF, in C-PCM water with SMD's radii, with def2-SVP on H to F, def2-TZVP on heavier atoms (less the main groups' f functions), and diffuse functions on N, chalcogens and halogens. They were ranked by their free energy in ωB97M-V, the main method, less 8 kJ/mol for each bound water, which is our estimate of its gain from outer waters. The lowest was given outer waters, as were any close second and any likely form with one or two more bound waters, which may last only among outer ones. The lowest of those was then taken, by that method and the potential's vibrations, or by DFT's own where those were in doubt. It's used in every method. The model with no outer waters uses the form from which that cluster was begun, which needn't be its own lowest. Except under its clusters, a species is described below as it is with no outer waters.", "outer_waters": "The learned potential searched about 250 arrangements of the outer waters on that form, and B3LYP-D4 relaxed the whole of the likeliest cluster in which the solute keeps its protons and ligands. Its vibrations are from one-sided differences of DFT's forces, less the potential's estimate of their anharmonic error. A solute X has the chemical potential of X(H₂O)₁₂, less that of (H₂O)₁₂ at a twelfth of the liquid's concentration. One minimum so stands for the liquid's many arrangements. Bound waters may come off as it relaxes, which leaves more than 12 outer ones, and those further ones are subtracted at water's own chemical potential. The solute's conformation isn't searched again among the waters, so it may keep an inner hydrogen bond that they would really open. A free ligand, or an ion with only water's ligands, usually has the mean of two or three independent searches. Any CCSD(T) value with outer waters is ωB97M-V's, plus what CCSD(T) changes in the reaction without them, in which each proton is for this counted as H₃O⁺ less H₂O. There is none if a species has another form among the waters.", "free_energies": "All methods share the terms for nuclear motion: a rigid rotor with B3LYP-D4's unscaled harmonic vibrations, from differences of its forces, with Grimme's free-rotor entropy for modes under about 100 cm⁻¹. Small imaginary wavenumbers, which waters' nearly free turns often give, count as real. The terms include the spin's multiplicity and the symmetry number, which for a complex and its clusters is that of its donors on the nearest ideal polyhedron, halved if it's chiral and its ligand isn't. A linear complex has the whole molecule's, if that is larger. Other forms, conformers and orbital degeneracy aren't counted. Solutes are at 1 mol/L, and water is the pure liquid.", "stand_ins": "So it searched again, with a closed-shell element standing in for the centre, for the forms and outer waters of [La(H₂O)₉]³⁺, and for the forms and outer waters of [La(NH₂OH)(H₂O)₇]³⁺. DFT relaxed both results with the real element, and the second was taken if it was clearly lower or a new form.", "energies": "Final energies are single points by PySCF, in the def2-TZVPD basis with density fitting, in SMD's continuum of water at 25 °C, with SMD18's radii for Br and I and at least 2 Å for each metal. Elements past Kr have def2's scalar-relativistic core potentials, and there is no other relativity, no spin–orbit coupling and no counterpoise correction. The second continuum is C-PCM, with 1.2 times the van der Waals radii (1.32 Å for H, and at least 2.4 Å for metals) and no surface tensions. The values in a vacuum are on the same structures. There most ions with two or more negative charges don't bind their last electrons, which only the basis holds in.", "water": "With outer waters, a water molecule's chemical potential is the step from (H₂O)₁₂ to (H₂O)₁₃, by the means of about 16 searches of each. Without them, it's that of one molecule in the continuum, at 55.34 mol/L.", "properties": "Charges, spins and Wiberg's bond orders are of ωB97M-V's orbitals in SMD, in intrinsic atomic orbitals that are built on the free atoms' Hartree–Fock orbitals. The frontier levels are that calculation's too, where the lowest empty one is often a diffuse state, and the dipole is about the centre of mass.", "tests": "Of 464 species that were searched again with twice the starts, 13 came out over 14 kJ/mol lower with outer waters, which is 2.5 powers of ten in a constant, and 13 as much higher. The largest fall was 25 kJ/mol. Of 925 searches of outer waters on ions that had several, 1 ended over 25 kJ/mol above their middle one, or the lower of two. Such a stray is left out, but wouldn't be noticed in a complex with a ligand, which nearly always has only one. In 189 reactions with no outer waters, ωB97M-V/def2-QZVPPD was 2.9 kJ/mol from the main method on average (4.2% of their free energies' mean size). In 189 reactions with no outer waters, ωB97M-V by Psi4 was 0.9 kJ/mol from the main method on average (1.3% of their free energies' mean size).", "runs": "The runs below include those on rival forms, whose warnings needn't apply to the forms that are used."}, "results": [{"model": "with 12 outer waters", "equation": "[La(H₂O)₉]³⁺ + NH₂OH ⇌ [La(NH₂OH)(H₂O)₇]³⁺ + 2 H₂O", "known_error": "Against 553 binding constants that were measured, or follow from measured constants, ωB97M-V's values with 12 outer waters were 2.5 powers of ten off on average (50% of their mean size), with a mean error of +1.8. The other methods' average misses were: PBE0-D3(BJ) 3.3, r²SCAN-D4 2.9, CCSD(T) 2.5 (on 131). Between like-charged cases that differ only in the ion or the ligand, the 2741 changes were off by 67% of their measured mean size, and 92% of the 1754 of a power of ten or more had the right sign. Within one oxidation state, the 2708 changes were off by 67% of their measured mean size, and 92% of the 1736 of a power of ten or more had the right sign. The check of ωB97M-V, whose marks were 2 powers of ten, 50% and 85%, was missed. For the 270 with a ligand that we class, like this one, as binding by one donor, the mean error was +0.3, with a standard deviation of 1.9. For the 10 with this ion, the mean error was +0.7, with a standard deviation of 3.6. Too few have this case's charges or this ligand to give an error for those.", "scatter": "Independent searches of one solute's outer waters scatter by about 6 kJ/mol, which here is a standard deviation of about 1.4 in the value.", "log₁₀ K of binding": {"ωB97M-V": 1.6, "PBE0-D3(BJ)": 5.0, "r²SCAN-D4": 2.7}, "agreement": "The 3 methods agree in sign, and span 3.4, or 212% of ωB97M-V's value. They share the structures and the model of the water, whose errors aren't in that spread."}, {"model": "with no outer waters", "equation": "[La(H₂O)₉]³⁺ + NH₂OH ⇌ [La(NH₂OH)(H₂O)₇]³⁺ + 2 H₂O", "known_error": "Against 553 binding constants that were measured, or follow from measured constants, ωB97M-V's values with no outer waters were 9.3 powers of ten off on average (185% of their mean size), with a mean error of +9.3. The other methods' average misses were: PBE0-D3(BJ) 10.0, r²SCAN-D4 10.1, LC-ωPBE-D3(BJ) 10.4, CCSD(T) 9.1 (on 188). Between like-charged cases that differ only in the ion or the ligand, the 2741 changes were off by 121% of their measured mean size, and 93% of the 1754 of a power of ten or more had the right sign. Within one oxidation state, the 2708 changes were off by 120% of their measured mean size, and 93% of the 1736 of a power of ten or more had the right sign. The check of ωB97M-V, whose marks were 2 powers of ten, 50% and 85%, was missed. For the 270 with a ligand that we class, like this one, as binding by one donor, the mean error was +6.9, with a standard deviation of 5.1. For the 10 with this ion, the mean error was +6.9, with a standard deviation of 5.5. Too few have this case's charges or this ligand to give an error for those.", "log₁₀ K of binding": {"ωB97M-V": -1.9, "PBE0-D3(BJ)": -0.1, "r²SCAN-D4": -1.4, "LC-ωPBE-D3(BJ)": -0.4}, "agreement": "The 4 methods agree in sign, and span 1.8, or 95% of ωB97M-V's value. They share the structures and the model of the water, whose errors aren't in that spread.", "in_another_continuum": {"ωB97M-V in C-PCM": -3.6}}], "free_energy's_parts_kJ_per_mol": {"ωB97M-V energy in a vacuum": 33.6, "ωB97M-V SMD solvation": -19.7, "B3LYP-D4 nuclear motion, with spin and symmetry": -2.9, "total with no outer waters": 11.0, "ωB97M-V change to the model with outer waters": -20.3, "total with 12 outer waters": -9.3}, "species": [{"species": "[La(H₂O)₉]³⁺", "spin": "singlet", "coordination_number": 9, "shape": "tricapped trigonal prismatic", "bonds_to_the_centre": [{"donor": "H₂O", "B3LYP-D4_lengths_Å": [2.641, 2.646, 2.65, 2.651, 2.655, 2.655, 2.656, 2.662, 2.664], "ωB97M-V_bond_orders": [0.26, 0.25, 0.25, 0.25, 0.25, 0.25, 0.24, 0.24, 0.24]}], "ωB97M-V_charges_e": {"La": 1.75, "H₂O, on average": 0.14}, "most_positive_proton": {"on": "O", "ωB97M-V_charge_e": 0.426, "B3LYP-D4_bond_length_Å": 0.97}, "ωB97M-V_levels_eV": {"highest filled": -12.187, "lowest empty": 0.184}, "ωB97M-V_dipole_D": 1.79, "ωB97M-V_SMD_solvation_energy_kJ_per_mol": -1807.2, "B3LYP-D4_zero_point_energy_kJ_per_mol": 554.2, "symmetry_number": 6, "searched": {"relaxations by the learned potential": 528, "constitutions ranked by DFT": 21, "forms that DFT began to relax": 13}, "other_forms": [{"form": "[La(H₂O)₈]³⁺", "spin": "singlet", "shape": "square antiprismatic", "donors": {"H₂O": 8}, "free_energy_above_it_with_no_outer_waters_kJ_per_mol": {"ωB97M-V": 7.3, "PBE0-D3(BJ)": 3.0, "r²SCAN-D4": 10.3, "LC-ωPBE-D3(BJ)": 1.9}}, {"form": "[La(H₂O)₁₀]³⁺", "spin": "singlet", "shape": "bicapped square antiprismatic", "donors": {"H₂O": 10}, "free_energy_above_it_with_no_outer_waters_kJ_per_mol": {"ωB97M-V": 26.3, "PBE0-D3(BJ)": 30.6, "r²SCAN-D4": 25.0, "LC-ωPBE-D3(BJ)": 33.5}}], "forms_compared_with_outer_waters": {"about": "Each is from its own search, and as DFT left it. Their free energies are by ωB97M-V and the learned potential's vibrations, and are unsure by about 10 kJ/mol. ", "forms": [{"form": "[La(H₂O)₉]³⁺", "spin": "singlet", "shape": "capped square antiprismatic", "donors": {"H₂O": 9}, "free_energy_kJ_per_mol": 0}, {"form": "[La(H₂O)₈]³⁺", "spin": "singlet", "shape": "dodecahedral", "donors": {"H₂O": 8}, "free_energy_kJ_per_mol": 6}]}, "its_clusters_with_outer_waters": [{"hydrogen_bonds_given_to_the_outer_waters": 17, "hydrogen_bonds_taken_from_them": 7, "ωB97M-V_charge_on_them_e": 0.63, "B3LYP-D4_bonds_to_the_centre_Å": {"H₂O": [2.608, 2.65, 2.668, 2.682, 2.689, 2.706, 2.726, 2.734, 2.77]}, "ωB97M-V_chemical_potential_less_that_with_no_outer_waters_kJ_per_mol": 7.0}, {"hydrogen_bonds_given_to_the_outer_waters": 17, "hydrogen_bonds_taken_from_them": 4, "ωB97M-V_charge_on_them_e": 0.75, "B3LYP-D4_bonds_to_the_centre_Å": {"H₂O": [2.608, 2.616, 2.645, 2.663, 2.668, 2.675, 2.704, 2.715, 2.719]}, "ωB97M-V_chemical_potential_less_that_with_no_outer_waters_kJ_per_mol": -7.0}]}, {"species": "NH₂OH", "spin": "singlet", "the_ligands'_movable_protons_are_on": {"O on N": 1}, "most_positive_proton": {"on": "O", "ωB97M-V_charge_e": 0.421, "B3LYP-D4_bond_length_Å": 0.969}, "ωB97M-V_most_negative_donor's_charge_e": -0.55, "ωB97M-V_levels_eV": {"highest filled": -10.035, "lowest empty": 1.509}, "ωB97M-V_dipole_D": 0.78, "ωB97M-V_SMD_solvation_energy_kJ_per_mol": -21.9, "B3LYP-D4_zero_point_energy_kJ_per_mol": 104.1, "symmetry_number": 1, "searched": {"relaxations by the learned potential": 132, "constitutions ranked by DFT": 2, "forms that DFT began to relax": 3}, "its_clusters_with_outer_waters": [{"hydrogen_bonds_given_to_the_outer_waters": 2, "hydrogen_bonds_taken_from_them": 2, "ωB97M-V_charge_on_them_e": -0.06, "ωB97M-V_chemical_potential_less_that_with_no_outer_waters_kJ_per_mol": 6.5}, {"hydrogen_bonds_given_to_the_outer_waters": 2, "hydrogen_bonds_taken_from_them": 2, "ωB97M-V_charge_on_them_e": -0.05, "ωB97M-V_chemical_potential_less_that_with_no_outer_waters_kJ_per_mol": 9.8}, {"hydrogen_bonds_given_to_the_outer_waters": 1, "hydrogen_bonds_taken_from_them": 2, "ωB97M-V_charge_on_them_e": -0.06, "ωB97M-V_chemical_potential_less_that_with_no_outer_waters_kJ_per_mol": 15.2}]}, {"species": "[La(NH₂OH)(H₂O)₇]³⁺", "spin": "singlet", "coordination_number": 8, "shape": "dodecahedral", "bonds_to_the_centre": [{"donor": "O on N of NH₂OH", "B3LYP-D4_lengths_Å": [2.462], "ωB97M-V_bond_orders": [0.45]}, {"donor": "H₂O", "B3LYP-D4_lengths_Å": [2.622, 2.628, 2.631, 2.638, 2.645, 2.67, 2.693], "ωB97M-V_bond_orders": [0.26, 0.26, 0.26, 0.26, 0.25, 0.24, 0.23]}], "ωB97M-V_charges_e": {"La": 1.76, "NH₂OH": 0.22, "H₂O, on average": 0.14}, "the_ligands'_movable_protons_are_on": {"amine N": 1}, "most_positive_proton": {"on": "O", "ωB97M-V_charge_e": 0.43, "B3LYP-D4_bond_length_Å": 0.97}, "ωB97M-V_levels_eV": {"highest filled": -10.58, "lowest empty": 0.21}, "ωB97M-V_dipole_D": 8.93, "ωB97M-V_SMD_solvation_energy_kJ_per_mol": -1787.2, "B3LYP-D4_zero_point_energy_kJ_per_mol": 546.5, "symmetry_number": 1, "searched": {"relaxations by the learned potential": 1056, "constitutions ranked by DFT": 147, "forms that DFT began to relax": 32}, "other_forms": [{"form": "[La(NH₂OH)(H₂O)₈]³⁺", "spin": "singlet", "shape": "capped square antiprismatic", "donors": {"O on NH of NH₂OH": 1, "H₂O": 8}, "the_ligands'_movable_protons_are_on": {"O on N, bound to the centre": 1}, "free_energy_above_it_with_no_outer_waters_kJ_per_mol": {"ωB97M-V": -1.5, "PBE0-D3(BJ)": 5.3, "r²SCAN-D4": -0.4, "LC-ωPBE-D3(BJ)": 6.2}}, {"form": "[La(NH₂OH)(H₂O)₇]³⁺", "spin": "singlet", "shape": "square antiprismatic", "donors": {"amine N of NH₂OH": 1, "H₂O": 7}, "the_ligands'_movable_protons_are_on": {"O on N": 1}, "free_energy_above_it_with_no_outer_waters_kJ_per_mol": {"ωB97M-V": 9.3, "PBE0-D3(BJ)": 12.3, "r²SCAN-D4": 13.9, "LC-ωPBE-D3(BJ)": 11.8}}], "B3LYP-D4_harmonic_wavenumbers_cm⁻¹": "56i 20 39 58 63 69 79 83 87 90 95 97 98 103 109 114 123 136 145 165 170 191 212 220 231 236 239 243 251 251 257 264 266 268 277 277 298 317 356 365 374 375 377 379 435 1069 1195 1205 1520 1565 1565 1565 1567 1567 1569 1575 1586 1604 3244 3393 3440 3756 3758 3759 3760 3760 3760 3762 3834 3836 3838 3838 3838 3839 3842", "B3LYP-D4_atoms_Å": "La 0.000 0.000 0.000; N -3.229 -0.097 -1.218; O -2.062 -0.824 -1.064; H -3.063 0.903 -0.980; H -3.980 -0.452 -0.606; O 2.575 -0.554 0.435; O -1.280 0.405 2.262; O -0.004 -2.223 1.419; O 1.026 1.194 -2.097; O -1.661 2.090 -0.357; O 0.680 -1.979 -1.618; O 1.168 2.104 1.057; H -3.575 -0.144 -2.188; H 2.842 -1.481 0.328; H 3.221 -0.045 -0.079; H -2.014 -0.198 2.467; H -1.622 1.295 2.442; H 0.245 -2.170 2.356; H 0.512 -2.960 1.057; H 0.993 2.163 -2.136; H 0.752 0.892 -2.977; H -1.904 2.591 0.438; H -1.400 2.756 -1.013; H 1.553 -1.924 -2.037; H 0.058 -2.151 -2.344; H 0.872 2.986 0.780; H 2.137 2.139 1.036", "forms_compared_with_outer_waters": {"about": "Each is from its own search, and as DFT left it. Their free energies are by ωB97M-V and the learned potential's vibrations, and are unsure by about 10 kJ/mol. ", "forms": [{"form": "[La(NH₂OH)(H₂O)₇]³⁺", "spin": "singlet", "shape": "dodecahedral", "donors": {"O on N of NH₂OH": 1, "H₂O": 7}, "the_ligands'_movable_protons_are_on": {"amine N": 1}, "free_energy_kJ_per_mol": 0}, {"form": "[La(NH₂OH)(H₂O)₈]³⁺", "spin": "singlet", "shape": "tricapped trigonal prismatic", "donors": {"O on NH of NH₂OH": 1, "H₂O": 8}, "the_ligands'_movable_protons_are_on": {"O on N, bound to the centre": 1}, "free_energy_kJ_per_mol": 22}]}, "its_clusters_with_outer_waters": [{"hydrogen_bonds_given_to_the_outer_waters": 13, "hydrogen_bonds_taken_from_them": 3, "ωB97M-V_charge_on_them_e": 0.63, "B3LYP-D4_bonds_to_the_centre_Å": {"O on N of NH₂OH": [2.591], "H₂O": [2.598, 2.608, 2.61, 2.613, 2.652, 2.671, 2.678]}, "ωB97M-V_chemical_potential_less_that_with_no_outer_waters_kJ_per_mol": -27.9}], "the_first_cluster's_B3LYP-D4_atoms_Å": "La 0.000 0.000 0.000; N -3.236 0.152 -1.256; O -2.389 -0.769 -0.645; H -2.976 1.107 -0.922; H -4.221 -0.038 -1.024; O 2.510 -0.589 0.402; O -0.242 0.689 2.509; O -0.345 -2.126 1.592; O -0.109 0.844 -2.512; O -1.737 2.028 0.073; O 0.488 -2.151 -1.372; O 1.379 2.211 0.097; H -3.115 0.107 -2.287; H 2.884 -1.467 0.141; H 3.071 0.071 -0.062; H -0.259 -0.064 3.119; H -1.077 1.199 2.680; H -1.320 -2.159 1.747; H -0.134 -2.940 1.110; H -0.276 1.781 -2.763; H -0.760 0.322 -3.044; H -2.086 2.153 0.990; H -1.336 2.885 -0.200; H 1.226 -2.223 -2.021; H -0.308 -2.541 -1.796; H 0.918 3.010 -0.243; H 2.239 2.139 -0.373; O -0.301 4.185 -0.819; H -0.381 5.126 -0.606; H -0.384 4.102 -1.798; O 3.597 -2.935 -0.509; H 3.417 -2.750 -1.459; H 4.563 -2.939 -0.427; O 2.701 -2.214 -3.012; H 2.710 -2.723 -3.836; H 2.694 -1.258 -3.270; O -4.378 0.104 3.128; H -3.976 -0.633 2.603; H -5.250 0.252 2.733; O -2.002 -2.799 -2.309; H -2.549 -3.588 -2.187; H -2.275 -2.141 -1.609; O -3.088 -1.829 1.672; H -2.945 -1.428 0.765; H -3.608 -2.634 1.528; O -2.545 2.060 2.656; H -3.273 1.419 2.859; H -2.648 2.826 3.268; O -2.080 -0.521 -3.824; H -2.082 -1.470 -3.564; H -2.219 -0.494 -4.782; O 2.459 0.462 -3.390; H 1.511 0.605 -3.137; H 2.568 0.868 -4.263; O -0.534 3.436 -3.420; H 0.127 3.712 -4.075; H -1.392 3.574 -3.852; O 3.678 1.403 -1.145; H 3.378 1.125 -2.046; H 4.570 1.766 -1.243; O -2.832 4.189 4.383; H -2.073 4.292 4.978; H -2.911 5.048 3.939"}], "run_times": ["a search by a learned potential (OrbMol-v2, with a cheap continuum), with single points by B3LYP-D4 in C-PCM water in PySCF, 4 runs (3 to 33 atoms): 18 to 1,109 s each on 8 vCPUs (AMD EPYC, Intel Xeon).", "relaxation of the likeliest forms by B3LYP-D4 in C-PCM water, in PySCF, 8 runs (25 to 31 atoms): 171 to 1,680 s each on 8 vCPUs (AMD EPYC, Intel Xeon).", "a search by a learned potential (OrbMol-v2, with a cheap continuum), with single points and forces by B3LYP-D4 in C-PCM water in PySCF, 3 runs (31 to 33 atoms): 472 to 1,156 s each on 8 vCPUs (AMD EPYC).", "a search by a learned potential (OrbMol-v2, with a cheap continuum and a closed-shell stand-in for the centre), with single points by B3LYP-D4 in C-PCM water in PySCF, 2 runs (28 to 33 atoms): 480 to 679 s each on 8 vCPUs (AMD EPYC).", "a search by a learned potential (OrbMol-v2, with a cheap continuum and a closed-shell stand-in for the centre), with single points and forces by B3LYP-D4 in C-PCM water in PySCF, 3 runs (31 to 33 atoms): 455 to 1,861 s each on 8 vCPUs (AMD EPYC, Intel Xeon).", "relaxation of the likeliest forms by B3LYP-D4 in C-PCM water, in PySCF, 2 runs (3 to 5 atoms): 17 to 33 s each on 4 vCPUs (AMD EPYC).", "vibrations by B3LYP-D4 in C-PCM water, in PySCF, 2 runs (3 to 5 atoms): 5 to 11 s each on 4 vCPUs (AMD EPYC).", "def2-TZVPD single points in PySCF, in four functionals in SMD water, and in ωB97M-V also in C-PCM and a vacuum, 13 runs (3 to 30 atoms): 11 to 2,462 s each on 4 vCPUs (AMD EPYC, Intel Xeon).", "def2-TZVPD single points in PySCF, with no result as it ran out of memory, 2 runs: 41 to 49 s each on 4 vCPUs (AMD EPYC, Intel Xeon).", "def2-TZVPD single points in PySCF, in four functionals in SMD water, and in ωB97M-V also in C-PCM and a vacuum, 3 runs (31 to 33 atoms): 692 to 773 s each on 8 vCPUs (AMD EPYC, Intel Xeon).", "vibrations by B3LYP-D4 in C-PCM water, in PySCF, 7 runs (25 to 31 atoms): 797 to 1,394 s each on 16 vCPUs (AMD EPYC, Intel Xeon).", "a search of outer waters by a learned potential (OrbMol-v2, with a cheap continuum), 9 runs (41 to 66 atoms): 557 to 1,423 s each on 32 vCPUs (AMD EPYC, Intel Xeon).", "relaxation with outer waters by B3LYP-D4 in C-PCM water, in PySCF, 13 runs (41 to 64 atoms): 406 to 1,694 s each on 16 vCPUs (AMD EPYC, Intel Xeon).", "a search of outer waters by a learned potential (OrbMol-v2, with a cheap continuum), with a closed-shell stand-in for the centre, 6 runs (61 to 66 atoms): 1,272 to 3,139 s each on 32 vCPUs (AMD EPYC, Intel Xeon).", "def2-TZVPD single points in PySCF, in three functionals in SMD water, 6 runs (61 to 66 atoms): 777 to 1,331 s each on 32 vCPUs (AMD EPYC, Intel Xeon).", "vibrations with outer waters by B3LYP-D4 in C-PCM water, in PySCF, 12 runs (41 to 64 atoms): 809 to 3,104 s each on 32 vCPUs (AMD EPYC, Intel Xeon).", "def2-TZVPD single points in PySCF, in three functionals in SMD water, 3 runs (41 atoms): 702 to 901 s each on 8 vCPUs (AMD EPYC, Intel Xeon).", "relaxation of the likeliest forms by B3LYP-D4 in C-PCM water, in PySCF, 3 runs (33 atoms): 590 to 1,430 s each on 16 vCPUs (AMD EPYC).", "relaxation with outer waters by B3LYP-D4 in C-PCM water, in PySCF, 2 runs (66 atoms): 1,113 to 1,899 s each on 32 vCPUs (AMD EPYC, Intel Xeon)."]}